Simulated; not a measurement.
{"formula": "Lu2O3", "space_group": "Ia-3", "property": "point defect", "of": {"defect": "interstitial Lu"}, "method": {"name": "HSE06 supercell at one k-point, with the atoms relaxed from where r²SCAN left them after a search in PBEsol, and corrected for its size, with r²SCAN's changes of energy in a larger supercell of 160 atoms", "program": "VASP 6.6.1, with our DFT code for the band gap and the permittivities, and pydefect 0.10.1 for the correction", "known_error": "This sort of defect wasn't checked systematically, but donors' levels deeper than 0.1 eV were 0.3 eV from measured ones on average, and anion vacancies' 0.5 eV; those tests had no larger supercell and no relaxation in the hybrid."}, "notes": ["Charges from +3 to +1 were calculated, in a supercell of 80 atoms whose images lie 10.4 Å apart. There, at one mean-value k-point, away from Γ, VASP relaxed twelve defect structures with PBEsol, and then, with r²SCAN, the best at each charge that the defect held. A relaxation stops, often at its first step in the second functional, once it is predicted to gain under 4 meV more in the first or 8 meV in the second, and that gain is counted. One that runs out of steps may have up to 50 meV left. The size correction (after Kumagai and Oba) uses a static permittivity of 12.6.", "Each charge's spin was chosen at a k-point that splits degenerate levels, and in PBEsol unless another came close there, so a higher one may be the true one. Only its likeliest places were calculated, so a lower one may have been missed. Only the nearest neighbours are listed, so longer bonds may be left out.", "The remaining notes are on the crystal's structure and ground state.", "The gap in r²SCAN is typically 20 to 30% too narrow, by our tests."], "caution": "Some of these results are doubtful; see the notes after them.", "values": {"host_band_gap_eV": 5.36, "stable_charges": [3, 2, 1, 0], "further_charges_may_be_stable": true, "transition_levels": [{"charges": "+3/+2", "above_valence_band_eV": 3.91, "below_conduction_band_eV": 1.45}, {"charges": "+2/+1", "above_valence_band_eV": 4.48, "below_conduction_band_eV": 0.87}, {"charges": "+1/0", "above_valence_band_eV": 5.32, "below_conduction_band_eV": 0.04, "kind": "shallow donor"}], "capture_of_a_carrier": {"charge_before": 2, "captures": "hole", "zero_phonon_line_eV": 3.91, "relaxation_energy_eV": 0.97, "mean_phonon_energy_meV": 49, "huang_rhys_factor": 19.6, "classical_barrier_to_nonradiative_capture_eV": 2.23, "emission_peak_if_radiative_eV": 2.94, "emission_width_at_300_K_eV": 0.6}}, "structure": {"cell": {"a": 10.359}, "sites": [["Lu", "8a", 0, 0, 0], ["Lu", "24d", 0.2831, 0, 0.25], ["O", "48e", 0.0975, 0.1417, 0.6299]], "relaxed_in": "r²SCAN", "starting_structure": "a calculated one from the Materials Project"}, "ground_state": {"method": "r²SCAN", "program": "our DFT code", "energy_above_hull_meV_per_atom": 0, "magnetic_order": "none"}, "notes_on_the_results": {"notes": ["VASP then relaxed the perfect cell and three of the defect's structures in HSE06, on the same lattice. The perfect cell's atoms hardly moved. The valence-band top is the perfect cell's highest level, moved by r²SCAN's step from its k-point to the true top, and the gap of 5.4 eV is HSE06's by our DFT code.", "With r²SCAN, VASP also relaxed the states that are stable or nearly so in a larger supercell, of 160 atoms whose images lie 14.6 Å apart, and corrected them likewise. That changed their energies by −0.01 eV at +3, +0.02 eV at +2 and +0.06 eV at +1. HSE06 wasn't run in that cell, and its energies at those charges are given the same changes.", "As the Fermi level rises through the gap, the defect's charge goes from +3 to +2, then +1, then 0. (+3/+2) lies 3.91 eV above the valence-band top and 1.45 eV below the conduction-band bottom. (+2/+1) lies 4.48 eV above the valence-band top and 0.87 eV below the conduction-band bottom. (+1/0) is shallow: no supercell had that charge, and a hydrogen-like model with a calculated band mass of 0.44 free-electron masses binds it by roughly 0.038 eV. No negative state was found to be stable in the gap.", "Counting from the valence-band top, the study from r²SCAN's energies, in the same gap, has (+3/+2) at 3.80 eV; (+2/+1) at 4.42 eV; (+1/0) shallow, about 0.038 eV from the conduction-band bottom by a hydrogen-like model.", "At a charge of +3, it has 6 O at 2.16 to 2.27 Å. At a charge of +2, with one unpaired electron and 52% of the atoms' spin on one Lu, it has 6 O at 2.16 to 2.34 Å, and one Lu atom has moved 0.8 Å away from it. At a charge of +1, it has 6 O at 2.17 to 2.39 Å, and one Lu atom has moved 0.9 Å away from it.", "The defect's own relaxation in HSE06 gained 0.01 eV at +3, 0.01 eV at +2 and 0.01 eV at +1.", "At a charge of +2 the defect can capture a hole from the valence-band top, which frees 3.91 eV. The atoms then move, by 3.9 amu^½ Å in mass-weighted distance, and give 0.97 eV to phonons, so the emission peaks at 2.94 eV. Of that relaxation, 0.23 eV is the correction for the cell's size, mostly for the ions' polarisation beyond it. The motion and its forces are only those within the cell. By the forces that set off that motion, the phonons' mean energy is 49 meV, and so the Huang–Rhys factor is 20. That makes the band 0.52 eV wide at half its height in the cold, and 0.60 eV at 300 K. The two states' parabolas cross 2.2 eV up, which is the classical barrier to capture without light. Any error in HSE06's gap passes into these energies. Stiff modes rule the phonons' mean energy, so the Huang–Rhys factor is a lower bound. In our one test, HSE06 put the emission of C in GaN 0.6 eV too low.", "No run was made at a charge of 0, so a deeper state there isn't ruled out. No run was made at a negative charge, since the search stops where PBEsol shows no level of the defect's own for more electrons, so such a state isn't ruled out. No search was made for a distortion that traps its electron on the host's atoms, and one so light is taken to stay free.", "A shallow level's depth isn't the hybrid's own, since the model takes its mass and permittivity from the study in r²SCAN. HSE06 often makes so wide a gap too narrow, by a few tenths of an eV or, in the widest, by over 2 eV, so levels may lie further from one edge or both than is given, and one just inside the true gap may be missed.", "The remaining notes are on the crystal's structure and ground state.", "Only estimates put some other structures of this formula higher, so one may still be lower. They rest partly on a stored DFT result in our DFT code's r²SCAN+rVV10, shifted by a fit to the scale of our DFT code's r²SCAN, and partly on a structure that a learned potential relaxed, and DFT didn't."]}, "run_times": {"this_property": ["Our DFT code, r²SCAN single point (40 atoms, 3×3×3 k-mesh): 17 s on 4 vCPUs (AMD EPYC).", "Our DFT code, HSE06 single point with band energies (40 atoms, 3×3×3 k-mesh, bands at 3 k-points): 3.6 min on 32 vCPUs (AMD EPYC).", "Our DFT code, r²SCAN single point with band energies (40 atoms, 32 k-points, bands at 4 k-points): 18 s on 4 vCPUs (AMD EPYC).", "Our DFT code, r²SCAN DFPT Γ-point phonons, permittivity and Born charges with their ground state (40 atoms, 3×3×3 k-mesh, further k-points of its own for the field's response): 3.4 min on 16 vCPUs (AMD EPYC).", "pydefect, finite-size charge corrections, 24 runs: 2 to 3 s each on 4 vCPUs, summing to 57 s.", "Its runs, timed or not, include those on the perfect crystal, and the semilocal search for the defect's structures."]}}